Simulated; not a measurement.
{"formula": "CrNi", "space_group": "P4/mmm", "property": "magnetocrystalline anisotropy and orbital moments", "method": {"name": "r²SCAN with spin–orbit coupling, in the projected form, by second variation, summed by tetrahedra", "program": "dft", "known_error": "On 20 ferromagnetic metals in our tests, given their measured structures and orders, it had the measured easy direction for 16 and the anisotropy constant within a factor of two for 10, but another order can reverse its sign. r²SCAN has no unique form for spins that can tilt. On 60 random magnets with small cells, in the DFT code but with smearing, older PAW data and coarser k-meshes, the spin–orbit part in its multicollinear form, which we trust less, differed from the projected form's by a median of 21%, and had the other sign for 6. In the projected form, second variation came within 10% of self-consistent runs for 56 of the 58 of those that had both."}, "notes": ["In the calculated order, spins are opposed in all of the Cr–Cr pairs at 2.52 Å and in none at 3.56 Å. The real crystal's pattern can be another.", "The anisotropy is for 0 K, and includes the dipolar energy. We haven't tested the orbital moments against measurements.", "The remaining notes are on the crystal's structure and ground state.", "r²SCAN puts the magnetic metals Cr, Fe and Co too low in energy beside many of their compounds, so one that has been made can seem unstable, most of all where that element is among its competing phases.", "r²SCAN can give a metal moments that are too large, or that the real one lacks, and can choose the wrong order.", "r²SCAN's large moments on Cr made several metals' volumes over 5% too large in our tests."], "structure": {"cell": {"a": 2.515, "c": 3.683}, "sites": [["Cr", "1a", 0, 0, 0], ["Ni", "1d", 0.5, 0.5, 0.5]], "relaxed_in": "r²SCAN", "starting_structure": "a calculated one from the Open Quantum Materials Database"}, "values": {"anisotropy_constant_MJ_per_m3": 0.23, "anisotropy_energy_meV_per_magnetic_atom": 0.033, "easy_axis": "c", "direction_is_clear_of_the_k_point_error": true, "spin_magnetisation_T": 0.1, "orbital_moments_μB": {"spins along c": {"Cr": -0.008, "Ni": 0.015}, "spins along a": {"Cr": -0.001, "Ni": 0.011}}}, "ground_state": {"method": "r²SCAN", "program": "dft", "energy_above_hull_meV_per_atom": 3, "magnetic_order": "ferrimagnetic"}, "notes_on_the_results": {"notes": ["Spin–orbit coupling is added to the collinear state by second variation. In r²SCAN the spin moments within atomic spheres are Cr ±2.61, Ni 0.23 μB.", "The easy axis is c. Spins at right angles to it, along a, cost 0.0333 meV per magnetic atom more, so K = 0.229 MJ/m³, to within about 0.017 from the k-points and how they are summed.", "In meV per magnetic atom, the energy along a less that along c is made of −0.031 from spin–orbit coupling in second variation with smearing, +0.004 from removing the smearing and +0.060 from the dipolar fields between the atoms (without a sample's shape). Half the change in each element's spin–orbit energy is Cr +0.025, Ni −0.055. That splits what two elements cause together equally between them, and would add up to the first part if second order were exact.", "Orbital moments are means over a site's atoms, projected on orthogonalised (Löwdin) atomic orbitals, in second variation, and positive where parallel to the atom's spin.", "The anisotropy field 2|K|/M would be 5.8 T and the hardness 5.37, but no field, magnetic hardness or energy product is given as a value where μ₀M is under 0.2 T.", "The dipolar part is summed over the spin density of the run without spin–orbit coupling. It leaves out each atom's field on itself, taking an atom to be all the points that lie nearest to it. With touching spheres as the atoms, it would be +0.062 meV per magnetic atom, in place of +0.060.", "In its projected form, r²SCAN sees the spin density only along the direction that is being tested, so a tilt of the spins away from that direction has no exchange field.", "The finest k-mesh has 6,912 points. The directions' energies are summed on it by tetrahedra, which have no smearing but converge more slowly with the k-mesh. The density, the spin and orbital moments and the elements' shares have a Gaussian smearing of 0.1 eV. The PAW data and the cutoff, of 528 eV, are the defaults of the DFT code."]}, "run_times": {"this_property": ["r²SCAN single point (4 atoms, 864 k-points, spin-polarised): 12 s on 4 vCPUs (Intel Xeon).", "NumPy and SciPy, dipolar sum over the spin density: 1 s on 4 vCPUs (Intel Xeon).", "r²SCAN single point with force-theorem magnetic anisotropy, continued from the converged state (4 atoms, 864 k-points, 6,912-point k-mesh for the non-self-consistent bands, spin-polarised): 80 s on 4 vCPUs (Intel Xeon).", "Together these used 6.2 vCPU-minutes."]}}